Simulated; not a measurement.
{"formula": "MnAu2F8", "space_group": "P-1", "property": "a calculation that gave no result", "of": {"calculation": "the peeling of one layer"}, "method": {"name": "the peeling of one layer, for the crystal as relaxed in r²SCAN+U+rVV10 (U = 1.7 eV on Mn)", "program": "The DFT code for the ground state"}, "notes": ["The remaining notes are on the crystal's structure and ground state.", "A non-collinear magnetic order, of which none was calculated, may be lower.", "In our tests on five chlorides and bromides, the gap in r²SCAN with a U was up to 1.5 eV too narrow. We have tested no fluoride, whose gap may be several eV too narrow.", "r²SCAN+U+rVV10 can choose the wrong magnetic order, or give one to a crystal that really has none."], "caution": "Some of these results are doubtful; see the notes after them.", "structure": {"cell": {"a": 4.613, "b": 6.176, "c": 6.18, "alpha": 91.98, "beta": 77.57, "gamma": 64.7}, "sites": [["Mn", "1a", 0, 0, 0], ["Au", "2i", 0.4496, 0.3268, 0.6813], ["F", "2i", -0.0163, 0.7945, 0.7981], ["F", "2i", 0.2246, 0.1116, 0.729], ["F", "2i", 0.3265, 0.4519, 0.3971], ["F", "2i", 0.4201, 0.7507, 0.0311]], "relaxed_in": "r²SCAN+U+rVV10 (U = 1.7 eV on Mn)", "starting_structure": "a calculated one from the Alexandria database"}, "ground_state": {"method": "r²SCAN+U+rVV10", "program": "dft", "energy_above_hull_meV_per_atom": 78, "magnetic_order": "antiferromagnetic"}, "notes_on_the_results": {"notes": ["Those differ slightly, which adds to the error of any difference between the runs, and can by itself fail a check.", "One of the crystal's layers was to be taken out into vacuum, but its electrons with a U went into other orbitals than they fill in the crystal.", "The remaining notes are on the crystal's structure and ground state.", "Another structure of this formula, one built by analogy with a form of NiAu₂F₈, in space group P2_1/c, lies 58 meV per atom below the crystal."]}, "run_times": {"this_calculation": ["r²SCAN+U+rVV10 single point, 2 runs (spin-polarised): 21 s (11 atoms, 28 k-points, cell with vacuum) and 24 s (22 atoms, 140 k-points) on 16 vCPUs (AMD EPYC).", "r²SCAN+U+rVV10 relaxation in a fixed cell (11 atoms, 28 k-points, spin-polarised, cell with vacuum, 7 steps): 38 s on 16 vCPUs (AMD EPYC).", "r²SCAN+U+rVV10 relaxation in a fixed cell (11 atoms, 28 k-points, spin-polarised, cell with vacuum, 8 steps): 12 min on 16 vCPUs (AMD EPYC).", "Together these used 3.5 vCPU-hours."]}}